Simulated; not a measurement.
{"reaction": "Li(OH) → Li + OH", "what": "Loss of OH from hydroxolithium as a radical, in the gas", "ligands": {"OH": "hydroxo"}, "about": "Each species is calculated as one uncharged molecule in vacuum, in its lowest form found, whatever its form in a real solid, liquid or vapour. Molecules are chosen to fill series, and some have never been made.", "series": ["Loss of OH from M(OH) as a radical, in the gas", "Loss of X from LiX as a radical, in the gas"], "method": {"program": "The DFT code, in Gaussian basis sets, with all electrons and scalar relativity (X2C).", "structures": "Shapes, conformers and spins were searched with the learned potential OrbMol-v2. The lowest few of each spin were then relaxed in PBE0-D3(BJ), which also gave the harmonic vibrations. That used x2c-TZVPPall on C and H, and the energies' basis on other atoms.", "energies": "Single points on those structures, each with a search for lower electronic states, in x2c-TZVPPall (quadruple zeta from K on) with added diffuse functions, and with no counterpoise correction. Open shells are unrestricted, and so is a singlet where that lowers it. Each species has the spin that is lowest in ωB97M-V, which is the main method. ωB97M(2) is a double hybrid.", "CCSD(T)": "On restricted Hartree–Fock orbitals, in x2c-TZVPPall, plus MP2's change on going to x2c-QZVPPall with added diffuse functions. Hf to Hg instead have cc-pwCVTZ-PP and cc-pwCVQZ-PP, with core potentials. The valence is correlated, with any shells just under it, and the rest is frozen. It isn't extrapolated to a complete basis.", "thermal_terms": "An ideal gas at 1 bar, of rigid rotors with PBE0-D3(BJ)'s unscaled harmonic vibrations. The entropy of modes under about 100 cm⁻¹ is damped by Grimme's formula. Only one conformer counts, so entropies and free energies of floppy molecules are rough. All the methods share these terms, and the spin–orbit shift.", "charges_and_bond_orders": "Intrinsic charges and spin populations come from the DFT code's own form of intrinsic atomic orbitals, and bond orders are Wiberg–Mayer indices in similar orbitals.", "spin_orbit_coupling": "Only degenerate radicals' first-order lowering is counted, from their PBE0 orbitals, or for a free atom from the DFT code's built-in PBE atom."}, "check_against_measurements": "This reaction counts as unchecked, as the check had too few cases like it. On 36 measured main-group bond enthalpies (nearly all to H, halogens or alkyls, and none of them to Ga or In), ωB97M-V is off by a mean of 10 kJ/mol (3.1%), and passes the marks that were set beforehand.", "check_of_the_search": "Of 139 random reactions that were searched again, with 2.5 times the effort and other random starts, 0 of 263 species and 2 of 32 saddles came out over 4 kJ/mol lower. The largest fall in a barrier was 41 kJ/mol (13%). The reaction enthalpies moved by a mean of 0.1 kJ/mol (0.04%). That leaves out 1 whose repeat hadn't ended.", "products_less_reactants": {"enthalpy_at_298_K_kJ_per_mol": {"ωB97M-V": 430.8, "PBE0-D3(BJ)": 403.4, "r²SCAN-D4": 410.0, "ωB97M(2)": 423.9, "CCSD(T)": 429.3}, "agreement": "The 5 values agree on its sign. They span 27 kJ/mol, or 6% of ωB97M-V's.", "its_parts_kJ_per_mol": {"ωB97M-V electronic energy": 438.4, "spin–orbit shift": -0.8, "PBE0-D3(BJ) zero-point energy": -11.4, "heating to 298 K": 4.6}, "PBE0-D3(BJ)_entropy_at_298_K_J_per_mol_K": 112, "ωB97M-V_Gibbs_energy_at_1_bar_kJ_per_mol": {"298 K": 398, "500 K": 375, "700 K": 352}, "D3(BJ)_dispersion's_part_of_PBE0's_value_kJ_per_mol": 1.1}, "the_broken_bond_in_PBE0-D3(BJ)": {"ligand": "OH", "distances_Å": {"Li–O": 1.579}, "bond_order": 0.28, "relaxed_force_constant_N_per_m": 267, "ligand's_intrinsic_charge_e": -0.94, "ligand's_Bader_charge_e": -0.91, "electronic_energy_to_part_the_unrelaxed_fragments_kJ_per_mol": 411, "their_relaxation_afterwards_kJ_per_mol": {"the rest": 0, "the ligand": -1}}, "ceilings_on_the_rate": {"method": "A rough ceiling, as no path was searched: the equilibrium constant, times the rate at which the two products would rejoin if every collision of hard spheres 5 Å across did so, and at most kT/h. A barrier to rejoining, a change of spin or the need to line up makes the real rate lower, perhaps by powers of ten. It's the forward rate alone, in the high-pressure limit, so a small molecule at a reactor's pressure can be far slower, and a surface far faster. The rates aren't checked against measurements, and an error of 10 kJ/mol changes one 8-fold at 300 °C. The methods share their entropies, whose error can be tenfold too, and isn't in the spread.", "200 °C": {"log10_of_the_rate_per_s": {"ωB97M-V": -31.5, "PBE0-D3(BJ)": -28.5, "r²SCAN-D4": -29.2, "ωB97M(2)": -30.7, "CCSD(T)": -31.3}, "spread_across_methods_in_powers_of_ten": 3.0, "in_ωB97M-V": {"set_by": "the products' parting", "ΔH_kJ_per_mol": 431, "log10_of_the_prefactor_of_exp(−ΔH/RT)_per_s": 16.2}}, "300 °C": {"log10_of_the_rate_per_s": {"ωB97M-V": -23.2, "PBE0-D3(BJ)": -20.7, "r²SCAN-D4": -21.3, "ωB97M(2)": -22.6, "CCSD(T)": -23.1}, "spread_across_methods_in_powers_of_ten": 2.5, "in_ωB97M-V": {"set_by": "the products' parting", "ΔH_kJ_per_mol": 431, "log10_of_the_prefactor_of_exp(−ΔH/RT)_per_s": 16.1}}, "400 °C": {"log10_of_the_rate_per_s": {"ωB97M-V": -17.4, "PBE0-D3(BJ)": -15.3, "r²SCAN-D4": -15.8, "ωB97M(2)": -16.9, "CCSD(T)": -17.3}, "spread_across_methods_in_powers_of_ten": 2.1, "in_ωB97M-V": {"set_by": "the products' parting", "ΔH_kJ_per_mol": 431, "log10_of_the_prefactor_of_exp(−ΔH/RT)_per_s": 16.1}}}, "species": [{"species": "Li(OH)", "name": "hydroxolithium", "formula": "HLiO", "spin": "singlet", "starts_relaxed": {"by the learned potential": 8, "by DFT, until clearly higher": 3}, "in_PBE0-D3(BJ)": {"bonds_to_the_centre": [{"ligand": "OH", "count": 1, "distances_Å": {"Li–O": 1.579}, "bond_order": 0.28, "relaxed_force_constant_N_per_m": 267, "ligand's_intrinsic_charge_e": -0.94}], "centre's_charge_e": {"intrinsic": 0.94, "Bader": 0.91}, "dipole_moment_D": 4.5, "highest_filled_level_eV": -6.29, "orbital_gap_eV": 5.39, "zero_point_energy_kJ_per_mol": 33.9, "entropy_at_298_K_J_per_mol_K": 211, "strongest_harmonic_infrared_bands_[cm⁻¹,km/mol]": [[326, 271], [958, 176], [4064, 37]], "atoms_Å": "Li 0.000 0.000 0.000; O -0.217 1.065 -1.145; H -0.348 1.704 -1.832"}}, {"species": "Li", "name": "lithium atom", "formula": "Li", "spin": "doublet", "⟨S²⟩_in_ωB97M-V": 0.75, "in_PBE0-D3(BJ)": {"centre's_intrinsic_spin_population": 1.0, "dipole_moment_D": 0.0, "highest_filled_level_eV": -3.81, "orbital_gap_eV": 3.04, "zero_point_energy_kJ_per_mol": 0.0, "entropy_at_298_K_J_per_mol_K": 139, "atoms_Å": "Li 0.000 0.000 0.000"}}, {"species": "OH", "name": "hydroxyl radical", "formula": "HO", "smiles": "[OH]", "spin": "doublet", "⟨S²⟩_in_ωB97M-V": 0.753}], "run_times": ["search over shapes, conformers and spins, with the learned potential OrbMol-v2, 2 runs (2 to 3 atoms): 13 to 14 s each on 4 vCPUs (AMD EPYC, Intel Xeon).", "PBE0-D3(BJ) relaxations and vibrations, in the DFT code, 3 runs (1 to 3 atoms): 5 to 29 s each on 4 vCPUs (AMD EPYC).", "single points in four functionals, with PBE0's charges and bond orders, in the DFT code, 3 runs (1 to 3 atoms): 8 to 19 s each on 4 vCPUs (AMD EPYC).", "CCSD(T) in a triple-zeta basis, and MP2 in a quadruple-zeta one, in the DFT code, 3 runs (1 to 3 atoms): 3 to 8 s each on 4 vCPUs (AMD EPYC).", "PBE0-D3(BJ) single points of the two unrelaxed fragments, in the DFT code (1 atoms): 5 s on 4 vCPUs (AMD EPYC)."]}